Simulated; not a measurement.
{"formula": "NiGa2S4", "space_group": "P-3m1", "property": "effective masses", "method": {"name": "r²SCAN+rVV10 without spin–orbit coupling or phonons, as the bare bands' conductivity masses, averaged over each edge's carriers at 300 K", "program": "The DFT code and BoltzTraP2 26.3.1", "known_error": "We have no test on magnets, whose masses depend strongly on the functional."}, "notes": ["A carrier's mass is the harmonic mean over directions.", "The distance to the next band is the least at one k-point, among the states within 0.1 eV of the edge.", "The masses are averaged over magnetic domains.", "The moments are held in their order, which a real crystal may have lost at 300 K. Another order, even of nearly the same energy, can halve or double a heavy mass.", "Values are capped at 50 mₑ. A heavier mass is only rough, and the interpolation's noise can make it far too light.", "The magnetic cell is 4 times as large as the crystal's primitive cell. That folds the bands, so the next band can be the same one, brought from another wavevector.", "The remaining notes are on the crystal's structure and ground state.", "Without a U, the gap in r²SCAN+rVV10 of a compound with moments on an open d shell can be several times too narrow.", "r²SCAN+rVV10 can choose the wrong magnetic order, or give one to a crystal that really has none."], "caution": "Some of these results are doubtful; see the notes after them.", "values": {"electron_mass_mₑ": 1.8, "electron_masses_by_direction_mₑ": {"in the ab plane": 1.6, "along c": 2.4}, "electron_density_of_states_mass_mₑ": 1.5, "effective_density_of_conduction_states_at_300_K_per_cm3": 4.7e+19, "distance_to_the_next_conduction_band_of_its_spin_eV": 0.0, "hole_mass_mₑ": 1.1, "hole_masses_by_direction_mₑ": {"in the ab plane": 0.72, "along c": "over 50"}, "hole_density_of_states_mass_mₑ": 3.0, "effective_density_of_valence_states_at_300_K_per_cm3": 1.3e+20, "distance_to_the_next_valence_band_of_its_spin_eV": 0.05}, "structure": {"cell": {"a": 3.612, "c": 12.022}, "sites": [["Ni", "1a", 0, 0, 0], ["Ga", "2d", "1/3", "2/3", 0.2818], ["S", "2d", "1/3", "2/3", 0.0991], ["S", "2d", "1/3", "2/3", 0.6327]], "relaxed_in": "r²SCAN+rVV10", "starting_structure": "a calculated one from the Materials Project"}, "ground_state": {"method": "r²SCAN+rVV10", "program": "dft", "energy_above_hull_meV_per_atom": 0, "magnetic_order": "antiferromagnetic"}, "notes_on_the_results": {"notes": ["Holes: 0.72 mₑ in the ab plane and 1200 along c, with a harmonic mean of 1.08. Their density-of-states mass, with all bands and valleys, is 3.03 mₑ. At the edge's own wavevector, the next band of its spin lies 0.09 eV lower. Among the states within 0.1 eV of the edge, that vertical distance falls to about 0.05 eV.", "The gap of these bands, 1.13 eV, is well under HSE06's, 2.09, but HSE06 can overstate the gaps of such compounds, so either may be the nearer.", "The remaining notes are on the crystal's structure and ground state.", "Learned potentials relaxed some other structures of this formula and put them higher, and DFT didn't calculate them, so one may still be lower.", "In rougher runs, whose k-points may differ, another magnetic order has nearly the lowest one's energy, and a gap in r²SCAN+rVV10 that is about 0.4 eV wider.", "In its magnetic order, a distortion shifts atoms by up to 0.02 Å, which is averaged out in the structure that is given."]}, "run_times": {"this_property": ["r²SCAN+rVV10 single point with band energies, 7 runs (28 atoms, 144 k-points, spin-polarised): from 44 s (bands at 35 k-points) to 16 min (bands at 253 k-points) on 16 vCPUs, summing to 44 min.", "BoltzTraP2, band interpolation and Boltzmann transport (28 atoms, 18 bands, 736 irreducible k-points): 22 s on 4 vCPUs (AMD EPYC).", "Together these used 12 vCPU-hours."]}}